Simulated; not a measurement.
{"formula": "Bi2Se2S", "space_group": "R3m", "property": "doping limits", "method": {"name": "r²SCAN+rVV10 supercells of the charged native defects, at one k-point, corrected for their size, and set against HSE06's band edges", "program": "VASP 6.6.1, with our DFT code for the band edges and the permittivity, and pydefect 0.10.1 for the correction", "known_error": "Where two crystals' limits differed by 0.75 eV or more, the one with the lower value had reached the higher measured carrier density in 26 of 26 p-type pairs, mostly against three oxides, and 36 of 47 n-type ones, and in wide gaps the limits can be too hopeful by 0.7 eV or more."}, "notes": ["The limits are from vacancies of Bi, Se and S; interstitial Bi, Se and S; the antisites S on Bi, Se on Bi, Bi on S and Bi on Se. Net charges are in brackets, with any spin. With its electrons paired, each is taken at its usual charges. Unpaired electrons are tried where one of those states has a level for them. A listed state needn't be the defect's stable one anywhere in the gap, and at a high charge may include carriers that the host traps beside it. The supercell has 50 atoms, and its images lie 10.9 Å apart. There, at one mean-value k-point, away from Γ, VASP relaxed 28 defect structures with PBEsol, and then, with r²SCAN+rVV10, each defect's best at each charge that it held. A relaxation stops, often at its first step in the second functional, once it is predicted to gain under 4 meV more in the first or 8 meV in the second, and that gain is counted. One that runs out of steps may have up to 50 meV left. The size correction (after Kumagai and Oba) uses a static permittivity of 13 to 83 by axis.", "A limit is the Fermi level at which the first of these native defects costs nothing, and says nothing of whether a dopant dissolves or is shallow.", "The remaining notes are on the crystal's structure and ground state.", "The ground state's two gaps alone don't show whether spin–orbit coupling has inverted the bands.", "Without spin–orbit coupling, the gap in r²SCAN+rVV10 of a compound of Pb, Bi or Po can be far wider than the real one, as it is in PbTe and Bi₂Te₃.", "With spin–orbit coupling a gap in r²SCAN+rVV10 is usually too narrow, unless the bands are inverted, so it needn't be nearer the real one than the gap without."], "caution": "Some of these results are doubtful; see the notes after them.", "values": {"host_band_gap_eV": 1.11, "p_type_limit_above_valence_band_eV": 0.16, "n_type_limit_below_conduction_band_eV": -0.15, "growth_for_these_limits": "the best for each doping"}, "structure": {"cell": {"a": 4.104, "c": 28.899}, "sites": [["Bi", "3a", 0, 0, 0], ["Bi", "3a", 0, 0, 0.1981], ["Se", "3a", 0, 0, 0.3876], ["Se", "3a", 0, 0, 0.5985], ["S", "3a", 0, 0, 0.8168]], "relaxed_in": "r²SCAN+rVV10", "starting_structure": "a calculated one from the Open Quantum Materials Database"}, "ground_state": {"method": "r²SCAN+rVV10", "program": "our DFT code", "energy_above_hull_meV_per_atom": 23, "magnetic_order": "none"}, "notes_on_the_results": {"notes": ["Aligned by the mean electrostatic potential, HSE06's valence-band top lies 0.19 eV below r²SCAN+rVV10's, and its conduction-band bottom 0.06 eV above r²SCAN+rVV10's, whose gap is 0.87 eV with the supercell's settings. These values leave out spin–orbit coupling, which narrows the ground state's gap by 0.65 eV. The chemical potentials are bounded by the crystal's competing phases, calculated in our DFT code with r²SCAN+rVV10 at 0 K. Any lower form of its own formula is ignored. These energies put the crystal 21 meV per atom above its competing phases of other formulas, which is within the functional's error, so it is taken as level with them, which narrows the chemical potentials' range or fixes them.", "p-type limit: 0.16 eV, counted from the valence-band top into the gap. With the Fermi level there, interstitial Bi (3+) costs nothing. By HSE06's edges that is too near the edge to tell whether p-type doping is hindered. This is with chemical potentials, counted from the elements at 0 K, of −1.10 eV for Bi, 0.00 eV for Se and −0.03 eV for S, in equilibrium with elemental Se, solid Bi₂S₃ from the Materials Project and solid Bi₂Se₃ from the Materials Project.", "In that growth, with the Fermi level at the valence-band top, the formation energies, in the order in which the donors would pin it, are −0.47 eV for interstitial Bi (3+), −0.12 eV for the S vacancy (2+), 0.18 eV for the Se vacancy (2+), 0.35 eV for Se on Bi (+) and 0.61 eV for S on Bi (+). Interstitial Bi (3+) has 3 S at 2.74 Å and 3 Se at 2.87 Å.", "n-type limit: −0.15 eV, counted from the conduction-band bottom into the gap, and so inside the band. Only with the Fermi level there would the Bi vacancy (3−) and Bi on Se (−) cost nothing. By HSE06's edges that is too near the edge to tell whether n-type doping is hindered. This is with chemical potentials, counted from the elements at 0 K, of −0.04 eV for Bi, −0.71 eV for Se and −0.73 eV for S, in equilibrium with solid Bi₂S₃ from the Materials Project and solid Bi₂Se₃ from the Materials Project.", "In that growth, with the Fermi level at the conduction-band bottom, the formation energies, in the order in which the acceptors would pin it, are 0.46 eV for the Bi vacancy (3−), 0.15 eV for Bi on Se (−), 0.24 eV for Bi on S (−), 1.40 eV for the Se vacancy (2−), 1.82 eV for interstitial Se (2−), 2.86 eV for interstitial S (2−), 1.66 eV for the Se vacancy (−, spin 1/2) and 2.36 eV for interstitial Se (−, spin 1/2). Around the Bi vacancy (3−), its 3 nearest S (at first 2.75 Å away) move about 0.15 Å outwards, and its 3 nearest Se (at first 3.06 Å away) move by under 0.05 Å on average.", "Interstitial Bi (5+) and interstitial Bi (4+) are left out, since each doesn't hold that charge here, and takes electrons from the valence band or from distant atoms. The S vacancy (2−), the S vacancy (−) and interstitial S (−) are left out, since each doesn't hold that charge here, and gives electrons to the conduction band or to distant atoms. Whether a defect holds a charge was tested only in PBEsol or r²SCAN, so a state that is left out might be held with the Fermi level between r²SCAN's band edge and HSE06's. Both limits lie beyond r²SCAN's own band edges, so such a state could pin the Fermi level sooner. A hole or an electron in a wide orbital that is made of a band's own states is taken to move with that band's edge from r²SCAN to HSE06. The formation energies above include that change, which is 0.06 eV for the Se vacancy (−, spin 1/2).", "The remaining notes are on the crystal's structure and ground state.", "The crystal lies 23 meV per atom above another structure of this formula, one built by analogy with a form of Bi₂Te₂S, in space group R-3m."]}, "run_times": {"this_property": ["Our DFT code, r²SCAN single point, 2 runs (5 atoms): 7 s (100 k-points) and 9 s (338 k-points) on 4 vCPUs (AMD EPYC).", "Our DFT code, r²SCAN single point with band energies, 2 runs (5 atoms, 200 k-points): 10 s (bands at 7 k-points) and 19 s (bands at 104 k-points) on 4 vCPUs (AMD EPYC).", "Our DFT code, HSE06 single point with band energies (5 atoms, 121 k-points, bands at 5 k-points): 90 s on 16 vCPUs (AMD EPYC).", "Our DFT code, r²SCAN single point with band energies (5 atoms, 144 k-points, bands at 4 k-points): 7 s on 4 vCPUs (AMD EPYC).", "Our DFT code, r²SCAN DFPT Γ-point phonons, permittivity and Born charges with their ground state (5 atoms, 200 k-points, 675-point k-mesh for the density and further k-points of its own for the field's response): 69 s on 16 vCPUs (AMD EPYC).", "pydefect, finite-size charge corrections, 41 runs: 2 to 3 s each on 4 vCPUs, summing to 94 s.", "Its runs, timed or not, include those on the perfect crystal, and any on an element, but not those behind its hull of competing phases."]}}